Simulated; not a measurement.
{"series": "desorption of a radical, as the face changes (reaction: CH₃* → CH₃(g); crystal: 4H-SiC; cover of the other sites: H; other atom's group: H)", "what_changes": "the face", "about": "These values are gathered from the members' own records, and the series may have further members that aren't given here. A pair of members is compared in the methods that have both. The methods disagree on it if two put it in opposite orders, each by more than any stated margin, and it's otherwise too close to tell if one is within that margin. Signs are counted likewise. A percentage is null where the mean size is within the margin. Agreement between methods doesn't show that they're right.", "quantities": [{"quantity": "the desorption energy, in eV", "methods_and_checks": ["Plane-wave PAW DFT on slabs in the DFT code, with no zero-point terms. A learned potential proposed the structures, r²SCAN+rVV10 converged them, and any other method is a single point on those. Too few measurements were found to check this sort of step. Against the measured barrier to methyl's desorption from GaAs(001), whose face and coverage needn't be ours, r²SCAN+rVV10 was 0.37 eV too low (19% of its size). On the same structures the error was 0.26 eV (13%) in HSE06-D3(BJ), 0.36 eV (18%) in rev-vdW-DF2, 0.74 eV (38%) in RPBE. RPBE has no dispersion term, so can put a state that dispersion binds, as it does a large adsorbed molecule, far too high. The methods' agreement is therefore also counted without it."], "members": [{"member": "(000-1) with bilayer steps, at a surface Si atom at a step's edge", "r²SCAN+rVV10": 3.53, "HSE06-D3(BJ)": 3.77, "rev-vdW-DF2": 3.65, "RPBE": 3.08, "ωB97M-V": 3.99}, {"member": "(000-1), at a surface C atom", "r²SCAN+rVV10": 3.59, "HSE06-D3(BJ)": 3.88, "rev-vdW-DF2": 3.85, "RPBE": 3.22, "ωB97M-V": 4.07}, {"member": "(0001) with bilayer steps, at a surface C atom at a step's edge", "r²SCAN+rVV10": 3.2, "HSE06-D3(BJ)": 3.53, "rev-vdW-DF2": 3.46, "RPBE": 2.79, "ωB97M-V": 3.66}, {"member": "(0001), at a surface Si atom", "r²SCAN+rVV10": 3.76, "HSE06-D3(BJ)": 4.01, "rev-vdW-DF2": 3.86, "RPBE": 3.28, "ωB97M-V": 4.22}, {"member": "(11-20), at a surface Si atom", "r²SCAN+rVV10": 3.61, "HSE06-D3(BJ)": 3.86, "rev-vdW-DF2": 3.72, "RPBE": 3.15, "ωB97M-V": 4.06}], "agreement": {"margin": 0.03, "all methods but RPBE": {"on_each_member's_sign": {"agree": 5, "disagree": 0}, "on_each_pair's_order": {"agree": 8, "disagree": 0, "too_close_to_tell": 2}}, "all methods": {"on_each_member's_sign": {"agree": 5, "disagree": 0}, "on_each_pair's_order": {"agree": 8, "disagree": 0, "too_close_to_tell": 2}}, "HSE06-D3(BJ) against r²SCAN+rVV10": {"on_each_member's_sign": {"agree": 5, "disagree": 0}, "on_each_pair's_order": {"agree": 9, "disagree": 0, "too_close_to_tell": 1}, "mean_difference": 0.272, "mean_absolute_difference_as_percent_of_the_mean_size": 7.7, "mean_absolute_difference_in_changes_between_members_as_percent_of_their_mean_size": 18.3}, "rev-vdW-DF2 against r²SCAN+rVV10": {"on_each_member's_sign": {"agree": 5, "disagree": 0}, "on_each_pair's_order": {"agree": 8, "disagree": 0, "too_close_to_tell": 2}, "mean_difference": 0.17, "mean_absolute_difference_as_percent_of_the_mean_size": 4.8, "mean_absolute_difference_in_changes_between_members_as_percent_of_their_mean_size": 39.2}, "ωB97M-V against r²SCAN+rVV10": {"on_each_member's_sign": {"agree": 5, "disagree": 0}, "on_each_pair's_order": {"agree": 9, "disagree": 0, "too_close_to_tell": 1}, "mean_difference": 0.462, "mean_absolute_difference_as_percent_of_the_mean_size": 13.1, "mean_absolute_difference_in_changes_between_members_as_percent_of_their_mean_size": 5.0}, "RPBE against r²SCAN+rVV10": {"on_each_member's_sign": {"agree": 5, "disagree": 0}, "on_each_pair's_order": {"agree": 9, "disagree": 0, "too_close_to_tell": 1}, "mean_difference": -0.434, "mean_absolute_difference_as_percent_of_the_mean_size": 12.3, "mean_absolute_difference_in_changes_between_members_as_percent_of_their_mean_size": 22.5}}}]}